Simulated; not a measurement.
{"material": "AlN with Y on 33.3% of the cation sites, as a (0001) film at -3% biaxial strain", "series": ["AlN with 16 X on cation sites, in a cell of 48 formula units, as a film at -3% strain: the element X changes", "AlN with n Y on cation sites, in a cell of 48 formula units, as a film at -3% strain: the number n changes", "AlN with 16 Y on cation sites, in a cell of 48 formula units, as a film: the strain changes"], "method": "Plane-wave PAW DFT in our DFT code, with static nuclei, in a neutral periodic cell of 48 formula units, Al32Y16N48. Structures were searched with the learned potential PET-MAD, which also proposed the steps, and relaxed on r²SCAN+rVV10's forces at the k-point (¼, ¼, ¼). Values in r²SCAN, PBEsol and LDA are each relaxed again in that functional, on its own lattice, and HSE06's are single points on the r²SCAN+rVV10 structures. Energies, gaps and charges are taken on four k-points that include Γ, after a search for lower electronic states, which also tries spin in the main method, and in the others if the gap is narrow. A gap is between the last filled and the first empty level there, a defect's included. The smooth cutoff is centred at 570 eV, or 510 eV in HSE06. The film is a bulk cell with no surfaces, whose plane is held at this strain from the same composition's stress-free wurtzite phase (positive is tensile). Its height is free. The cations are in one fixed quasi-random arrangement. Coordinations are Hoppe's effective ones, with their weighted bond lengths. The layered structure is the wurtzite's own cell, relaxed with each column's mean buckling held at zero, so it needn't be a minimum. Two cells' levels are lined up by the mean electrostatic potential at their N atoms. There is no vibrational, surface or interface energy.", "known_errors": ["The checks against measurements give mean differences, for r²SCAN+rVV10 unless another method is named. Our marks were set beforehand. A value's is in brackets, and changes between compositions or stresses have to be within 50% of their size, with 80% going the right way.", "The lattice constant a, against AlScN and GaScN films: 0.8% off on 13 values (mark 1%); the changes are 31% off; 9 of 9 go the right way. This met our marks.", "The ratio c/a, against AlScN, AlBN, GaScN and ZnMgO films: 0.9% off on 20 values (mark 1.5%); the changes are 33% off; 12 of 12 go the right way. This met our marks.", "The HSE06 gap, against AlScN, AlBN, AlYN and ZnMgO films: 12% off on 13 values (mark 10%); the changes are 39% off; 7 of 8 go the right way. This missed our marks.", "The dopant's share past which rock salt is lower than wurtzite, against where it first appears in films: 33% off on 4 values (mark 25%). This missed our marks. It's 49% against 35 to 40% in AlScN, 37% against 58% in ZnMgO, and 19% against 30% in AlCrN.", "Other dopants weren't checked, nor the effects of vacancies or strain.", "VASP's r²SCAN+rVV10 differs by 1% on 7 energies (of 339 meV per formula unit on average).", "In undoped crystals, on 33 energies (of 350 meV per formula unit on average), the differences from the RPA are 3% for r²SCAN+rVV10, 5% for r²SCAN, 9% for PBEsol, 6% for LDA and 4% for HSE06.", "A doped cell's stress-free phases are searched twice, the second time harder. So a lower form may remain.", "Another quasi-random arrangement of the dopants changed 36 energies between phases by 5% on average, and 27 meV per formula unit at most."], "energy_over_the_wurtzite_phase_meV_per_formula_unit": {"layered hexagonal (held flat)": {"r²SCAN+rVV10": 478.4, "r²SCAN": 464.0, "PBEsol": 459.8, "LDA": 478.9, "HSE06": 465.5, "methods_agree_on_the_sign": "yes"}}, "lowest_of_these": {"r²SCAN+rVV10": "wurtzite", "r²SCAN": "wurtzite", "PBEsol": "wurtzite", "LDA": "wurtzite", "HSE06": "wurtzite"}, "changes": {"from": "AlN with Y on 33.3% of the cation sites, as a (0001) film at 0% biaxial strain", "the layered hexagonal (held flat) phase's energy over the wurtzite phase's, in meV per formula unit": {"r²SCAN+rVV10": 143.8, "r²SCAN": 129.1, "PBEsol": 163.0, "LDA": 172.7, "HSE06": 139.8, "methods_agree_on_the_sign": "yes"}, "the wurtzite phase's gap, in eV": {"r²SCAN+rVV10": 0.09, "r²SCAN": 0.1, "PBEsol": 0.08, "LDA": 0.15, "HSE06": 0.07, "methods_agree_on_the_sign": "yes"}, "the wurtzite phase's last filled and first empty levels, in eV": {"HSE06": [-0.03, 0.04]}}, "phases": {"wurtzite": {"search": "PET-MAD relaxed 17 starts, of which 17 kept this phase, and r²SCAN+rVV10 refined 1.", "r²SCAN+rVV10": {"a_A": 3.245, "c_A": 5.334, "c_over_a": 1.644, "mean_u": 0.3786, "least_and_most_buckling_of_a_column_A": [0.37, 0.85], "volume_per_cation_site_A3": 24.33, "by_element": {"Al": {"coordination": 3.9, "bond_A": 1.902, "bader_charge_e": 2.48}, "Y": {"coordination": 4.0, "bond_A": 2.208, "bader_charge_e": 1.94}, "N": {"coordination": 3.4, "bond_A": 1.945, "bader_charge_e": -2.3}}, "mean_stress_in_the_plane_GPa": -7.9}, "r²SCAN": {"a_A": 3.25, "c_A": 5.344}, "PBEsol": {"a_A": 3.25, "c_A": 5.326}, "LDA": {"a_A": 3.225, "c_A": 5.284}, "gap_eV": {"r²SCAN+rVV10": 3.25, "r²SCAN": 3.29, "PBEsol": 2.76, "LDA": 2.83, "HSE06": 3.98}}, "layered hexagonal (held flat)": {"r²SCAN+rVV10": {"a_A": 3.245, "c_A": 5.703, "c_over_a": 1.757, "mean_u": 0.5, "least_and_most_buckling_of_a_column_A": [0.0, 0.0], "volume_per_cation_site_A3": 26.01, "by_element": {"Al": {"coordination": 3.3, "bond_A": 1.831, "bader_charge_e": 2.46}, "Y": {"coordination": 3.9, "bond_A": 2.211, "bader_charge_e": 1.98}, "N": {"coordination": 2.7, "bond_A": 1.865, "bader_charge_e": -2.3}}, "mean_stress_in_the_plane_GPa": -11.6}, "r²SCAN": {"a_A": 3.25, "c_A": 5.764}, "PBEsol": {"a_A": 3.25, "c_A": 5.606}, "LDA": {"a_A": 3.225, "c_A": 5.547}, "gap_eV": {"r²SCAN+rVV10": 1.91, "r²SCAN": 1.89, "PBEsol": 1.57, "LDA": 1.68, "HSE06": 2.56}, "last_filled_and_first_empty_levels'_shifts_from_the_wurtzite_phase_eV": {"HSE06": [0.61, -0.81]}}}, "r²SCAN+rVV10_structure_of_the_wurtzite_phase": {"cell_A": [[9.736, 0.0, 0.0], [0.0, 11.242, 0.0], [0.0, 0.0, 10.668]], "fractional_positions": {"Al": "0.9991 0.0154 0.9911; 0.1681 0.2416 0.9984; 0.9976 0.1565 0.2413; 0.9944 0.0133 0.5018; 0.1487 0.2575 0.5022; 0.9925 0.1705 0.7469; 0.1604 0.4126 0.7498; 0.9910 0.6742 0.2696; 0.1586 0.9316 0.2659; 0.9883 0.4974 0.5178; 0.9893 0.6686 0.7437; 0.1551 0.9190 0.7485; 0.3329 0.1710 0.2625; 0.5087 0.4075 0.2557; 0.5185 0.2517 0.4850; 0.3307 0.4922 0.0109; 0.4976 0.7442 0.9921; 0.5188 0.9245 0.2611; 0.5203 0.7500 0.5051; 0.5107 0.9080 0.7362; 0.8287 0.2442 0.9832; 0.6773 0.1580 0.2630; 0.6840 0.9954 0.4981; 0.8352 0.2485 0.5064; 0.6751 0.1594 0.7328; 0.8303 0.4123 0.7414; 0.6501 0.4992 0.9917; 0.8460 0.9218 0.2598; 0.6835 0.5022 0.5083; 0.8324 0.7519 0.5107; 0.6719 0.6683 0.7376; 0.8411 0.9230 0.7399", "Y": "0.1533 0.4052 0.2492; 0.9877 0.4877 0.9809; 0.1296 0.7602 0.0205; 0.1622 0.7579 0.4914; 0.3364 0.9862 0.0152; 0.5107 0.2554 0.0181; 0.3498 0.0087 0.4835; 0.3282 0.1605 0.7425; 0.5131 0.4105 0.7488; 0.3446 0.6734 0.2309; 0.3409 0.4899 0.4931; 0.3344 0.6759 0.7672; 0.6688 0.9983 0.9978; 0.8233 0.4095 0.2573; 0.8105 0.7543 0.9879; 0.6696 0.6747 0.2571", "N": "0.0024 0.9995 0.1809; 0.1657 0.2201 0.1780; 0.9922 0.1722 0.4299; 0.1365 0.4164 0.4535; 0.9998 0.0105 0.6827; 0.1400 0.2576 0.6807; 0.9997 0.1766 0.9312; 0.1851 0.4005 0.9382; 0.9894 0.5275 0.1860; 0.1491 0.7667 0.2376; 0.9741 0.6531 0.4474; 0.1475 0.9452 0.4365; 0.9962 0.4991 0.7041; 0.1424 0.7588 0.7027; 0.9819 0.6641 0.9152; 0.1487 0.9337 0.9262; 0.3424 0.0023 0.2375; 0.5096 0.2395 0.2267; 0.3277 0.2074 0.4402; 0.5421 0.4119 0.4317; 0.3327 0.9697 0.6920; 0.5198 0.2314 0.6612; 0.3293 0.1664 0.9488; 0.4873 0.4305 0.9484; 0.3481 0.4760 0.1943; 0.5165 0.7889 0.1597; 0.3638 0.6782 0.4403; 0.5388 0.9029 0.4341; 0.3166 0.4927 0.6972; 0.5219 0.7526 0.6774; 0.3266 0.6611 0.9889; 0.5036 0.8901 0.9099; 0.6806 0.0018 0.2121; 0.8329 0.2281 0.1695; 0.6802 0.1604 0.4414; 0.8358 0.4109 0.4667; 0.6740 0.9965 0.6808; 0.8334 0.2478 0.6854; 0.6760 0.1701 0.9094; 0.7941 0.4020 0.9231; 0.6468 0.4949 0.1697; 0.8540 0.7670 0.1963; 0.6780 0.6639 0.4617; 0.8458 0.9156 0.4447; 0.6900 0.5113 0.6815; 0.8329 0.7575 0.6922; 0.6349 0.6504 0.9166; 0.8545 0.9331 0.9168"}}, "run_times": ["one phase's search with PET-MAD, and its r²SCAN+rVV10 relaxations in our DFT code (96 atoms): 172 s on 4 vCPUs (AMD EPYC).", "one phase's search with PET-MAD, and its r²SCAN+rVV10 relaxations in our DFT code (96 atoms): 146 s on 8 vCPUs (AMD EPYC).", "one phase's r²SCAN+rVV10 relaxations in our DFT code as a clamped film, with starts and steps from PET-MAD (96 atoms): 137 s on 8 vCPUs (Intel Xeon).", "one route's r²SCAN+rVV10 relaxations and elastic bands in our DFT code, with starts and steps from PET-MAD (96 atoms): 1,870 s on 8 vCPUs (AMD EPYC 9755).", "r²SCAN+rVV10 single points in our DFT code, with a search for lower electronic states and Bader charges (96 atoms): 513 s on 8 vCPUs (AMD EPYC 9755).", "the phases, bands and saddle relaxed again in r²SCAN, in our DFT code, with steps from PET-MAD (96 atoms): 566 s on 8 vCPUs (AMD EPYC 9755).", "r²SCAN single points in our DFT code, with a search for lower electronic states (96 atoms): 278 s on 8 vCPUs (AMD EPYC 9755).", "the phases, bands and saddle relaxed again in PBEsol, in our DFT code, with steps from PET-MAD (96 atoms): 518 s on 8 vCPUs (AMD EPYC 9755).", "PBEsol single points in our DFT code, with a search for lower electronic states (96 atoms): 61 s on 8 vCPUs (AMD EPYC 9755).", "the phases, bands and saddle relaxed again in LDA, in our DFT code, with steps from PET-MAD (96 atoms): 651 s on 8 vCPUs (AMD EPYC 9755).", "LDA single points in our DFT code, with a search for lower electronic states (96 atoms): 53 s on 8 vCPUs (AMD EPYC 9755).", "HSE06 single points in our DFT code, with a search for lower electronic states (96 atoms): 26 s on one H100."]}